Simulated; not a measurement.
{"formula": "CsTiCl3", "space_group": "C2/m", "property": "effective masses", "method": {"name": "r²SCAN+U+rVV10 without spin–orbit coupling or phonons, as the bare bands' conductivity masses, averaged over each edge's carriers at 300 K", "program": "The DFT code and BoltzTraP2 26.3.1"}, "notes": ["A carrier's mass is the harmonic mean over directions.", "The distance to the next band is the least at one k-point, among the states within 0.1 eV of the edge.", "The masses are averaged over magnetic domains.", "The moments are held in their order, which a real crystal may have lost at 300 K. Another order, even of nearly the same energy, can halve or double a heavy mass.", "Values are capped at 50 mₑ. A heavier mass is only rough, and the interpolation's noise can make it far too light.", "These masses can depend strongly on the U, and with the same U two codes differed by a quarter in one of our tests. Real carriers in such a crystal may hop as small polarons, which are left out.", "The remaining notes are on the crystal's structure and ground state.", "In our tests on five chlorides and bromides, the gap in r²SCAN with a U was up to 1.5 eV too narrow.", "r²SCAN+U+rVV10 can choose the wrong magnetic order, or give one to a crystal that really has none.", "With a U, an order of the d orbitals can distort a crystal far more than it really does."], "caution": "Some of these results are doubtful; see the notes after them.", "structure": {"cell": {"a": 12.568, "b": 7.193, "c": 12.31, "beta": 90.12}, "sites": [["Cs", "4i", 0.333, 0, 0.1226], ["Cs", "4i", 0.3334, 0, 0.6267], ["Ti", "2a", 0, 0, 0], ["Ti", "2c", 0, 0, 0.5], ["Ti", "4i", 0.0004, 0, 0.2523], ["Cl", "4i", 0.1614, 0, 0.8741], ["Cl", "4i", 0.1628, 0, 0.3766], ["Cl", "8j", 0.0802, 0.2442, 0.1276], ["Cl", "8j", 0.0802, 0.2445, 0.6245]], "relaxed_in": "r²SCAN+U+rVV10 (U = 1.4 eV on Ti)", "starting_structure": "a calculated one from the Materials Project"}, "values": {"electron_mass_mₑ": 15, "electron_masses_by_direction_mₑ": {"along b": 8.3, "at 2° from a": 15, "at 2° from the normal to the ab plane": "over 50"}, "electron_density_of_states_mass_mₑ": 6.9, "effective_density_of_conduction_states_at_300_K_per_cm3": 4.6e+20, "distance_to_the_next_conduction_band_of_its_spin_eV": 0.0, "hole_mass_mₑ": 28, "hole_masses_by_direction_mₑ": {"along a": 12, "along b": 37, "along c": "over 50"}, "hole_density_of_states_mass_mₑ": 10, "effective_density_of_valence_states_at_300_K_per_cm3": 8.5e+20, "distance_to_the_next_valence_band_of_its_spin_eV": 0.01}, "ground_state": {"method": "r²SCAN+U+rVV10", "program": "dft", "energy_above_hull_meV_per_atom": 0, "magnetic_order": "antiferromagnetic"}, "notes_on_the_results": {"notes": ["Electrons: 8.26 mₑ along b, 15.0 at 2° from a and 150 at 2° from the normal to the ab plane, with a harmonic mean of 15.4. Their density-of-states mass, with all bands and valleys, is 6.92 mₑ. At the edge's own wavevector, the next band of its spin lies 0.06 eV higher. Among the states within 0.1 eV of the edge, that vertical distance falls to zero.", "Holes: 12.4 mₑ along a, 37.3 along b and over 3300 along c, with a harmonic mean of 27.9. Their density-of-states mass, with all bands and valleys, is 10.5 mₑ. At the edge's own wavevector, the next band of its spin lies 0.06 eV lower. Among the states within 0.1 eV of the edge, that vertical distance falls to about 0.01 eV.", "The magnetic cell is twice as large as the crystal's primitive cell. That folds the bands, so the next band can be the same one, brought from another wavevector.", "A check of the slopes at some points suggests that the interpolation makes the holes about 8% too heavy.", "The remaining notes are on the crystal's structure and ground state.", "The crystal's relaxation began in space group P6_3/mmc with 10 atoms in the primitive cell, and didn't keep that symmetry."], "on_the_method": {"known_error": "We have no test on magnets or on bands as narrow as its electrons' and holes', whose masses depend strongly on the functional and the U, and whose real carriers often hop as small polarons."}}, "run_times": {"this_property": ["r²SCAN+U+rVV10 single point with band energies, 4 runs (40 atoms, 54 k-points, spin-polarised): from 74 s (bands at 26 k-points) to 15 min (bands at 320 k-points) on 16 vCPUs, summing to 25 min.", "BoltzTraP2, band interpolation and Boltzmann transport (40 atoms, 22 bands, 132 irreducible k-points): 3 s on 4 vCPUs (AMD EPYC).", "Together these used 6.7 vCPU-hours."]}}